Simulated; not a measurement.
{"formula": "VP5O15", "space_group": "P2_1/m", "property": "one free layer's structure and bands, and the energy to peel it off the crystal", "method": {"name": "r²SCAN+rVV10, with HSE06 for the gap that is marked so", "program": "dft", "known_error": "Layers with moments or a Hubbard U are all but untested against measurement, and in our tests of r²SCAN+rVV10 on others its exfoliation energies lay within the wide scatter of measurements for three crystals and 35% under the one measurement for a fourth, the gaps of 11 monolayers were on average a fifth narrower than tunnelling spectra give on a substrate (which itself narrows them), and the ionisation energies of three dichalcogenides were within 0.15 eV of the usual values on a substrate, so that with the narrow gaps their affinities came out 0.4 to 0.6 eV too large, while wide-gap BN's ionisation energy was 1.5 eV too small. Those tests were all without HSE06."}, "notes": ["X lies along the layer's a, and Y along its b.", "The layer's values leave out spin–orbit coupling.", "The free layer keeps the order of spins that it has within the crystal, though the crystal as a whole is antiferromagnetic, and no other was tried.", "Without a Hubbard U, r²SCAN can turn an insulating oxide or halide with moments into a metal, so the real layer may have a much wider gap.", "The shortest contact between the crystal's layers is O–O.", "The layer was relaxed with about 14 Å of vacuum between its images, keeping its symmetry, and wasn't tested for distortions or unstable vibrations. Its cell is converged to about 0.3% by its stress, with any steps made between relaxations in fixed cells.", "The space group and the ground state are the bulk crystal's, as are the sizes of the errors in the later notes, though their warnings about the method hold for the layer too.", "The remaining notes are on the crystal's structure and ground state.", "Without a U, r²SCAN+rVV10 can turn an insulating oxide or halide with moments into a metal.", "r²SCAN+rVV10 can give a metal moments that are too large, or that the real one lacks, and can choose the wrong order."], "caution": "Some of these results are doubtful; see the notes after them.", "values": {"exfoliation_energy_meV_per_Å2": 17.2, "exfoliation_energy_meV_per_atom": 28, "layer_band_gap_eV": 0.23, "layer_gap_is_direct": false, "layer_least_direct_gap_within_one_spin_eV": 0.96, "layer_valence_top_at": "X", "layer_conduction_bottom_at": "Γ", "layer_band_gap_hse06_eV": 2.51, "layer_ionisation_energy_eV": 8.58, "layer_electron_affinity_eV": 8.35, "layer_magnetic_order": "ferromagnetic", "layer_net_moment_μB_per_formula_unit": 2.0, "layer_thickness_between_outermost_nuclei_Å": 11.4, "layer_strain_when_freed_percent": 0.0, "layer_spacing_in_the_crystal_Å": 8.38, "shortest_contact_between_layers_Å": 2.84}, "structure": {"free_layer": {"layer_group_in_its_standard_setting": "p2_1/m11", "cell": {"a": 5.061, "b": 13.468, "gamma": 90.0}, "columns": ["element", "x", "y", "height_Å", "moment_within_its_sphere_μB"], "atoms": [["V", 0.0, 0.0, 0.0, 0.8], ["V", 0.0, 0.5, 0.0, 0.8], ["P", 0.7528, 0.25, -4.303, -0.01], ["P", 0.7133, 0.0736, -2.679, 0.0], ["P", 0.7133, 0.4264, -2.679, 0.0], ["P", 0.491, 0.1407, -0.118, 0.0], ["P", 0.491, 0.3593, -0.118, 0.0], ["P", 0.509, 0.6407, 0.118, 0.0], ["P", 0.509, 0.8593, 0.118, 0.0], ["P", 0.2867, 0.5736, 2.679, 0.0], ["P", 0.2867, 0.9264, 2.679, 0.0], ["P", 0.2472, 0.75, 4.303, -0.01], ["O", 0.863, 0.25, -5.7, 0.42], ["O", 0.4588, 0.25, -4.401, 0.3], ["O", 0.5601, 0.0055, -3.478, -0.01], ["O", 0.5601, 0.4945, -3.478, -0.01], ["O", 0.8669, 0.16, -3.446, 0.01], ["O", 0.8669, 0.34, -3.446, 0.01], ["O", 0.9297, 0.033, -1.737, -0.03], ["O", 0.9297, 0.467, -1.737, -0.03], ["O", 0.5305, 0.1407, -1.677, 0.0], ["O", 0.5305, 0.3593, -1.677, 0.0], ["O", 0.3161, 0.5718, -0.542, 0.01], ["O", 0.3161, 0.9282, -0.542, 0.01], ["O", 0.4322, 0.75, -0.32, 0.0], ["O", 0.7944, 0.6239, -0.206, 0.01], ["O", 0.7944, 0.8761, -0.206, 0.01], ["O", 0.2056, 0.1239, 0.206, 0.01], ["O", 0.2056, 0.3761, 0.206, 0.01], ["O", 0.5678, 0.25, 0.32, 0.0], ["O", 0.6839, 0.0718, 0.542, 0.01], ["O", 0.6839, 0.4281, 0.542, 0.01], ["O", 0.4695, 0.6407, 1.677, 0.0], ["O", 0.4695, 0.8593, 1.677, 0.0], ["O", 0.0703, 0.533, 1.737, -0.03], ["O", 0.0703, 0.967, 1.737, -0.03], ["O", 0.1331, 0.66, 3.446, 0.01], ["O", 0.1331, 0.84, 3.446, 0.01], ["O", 0.4399, 0.5055, 3.478, -0.01], ["O", 0.4399, 0.9945, 3.478, -0.01], ["O", 0.5412, 0.75, 4.401, 0.3], ["O", 0.137, 0.75, 5.7, 0.42]], "relaxed_in": "r²SCAN+rVV10"}, "bulk_crystal": {"cell": {"a": 5.061, "b": 13.468, "c": 8.599, "beta": 102.86}, "sites": [["V", "2a", 0, 0, 0], ["P", "2e", 0.0351, 0.25, 0.4838], ["P", "4f", 0.1606, 0.0739, 0.679], ["P", "4f", 0.5017, 0.1408, 0.9842], ["O", "2e", 0.322, 0.25, 0.4652], ["O", "2e", 0.4434, 0.25, 0.0346], ["O", "2e", 0.8437, 0.25, 0.3241], ["O", "4f", 0.0087, 0.5314, 0.2072], ["O", "4f", 0.0271, 0.6607, 0.408], ["O", "4f", 0.1987, 0.6229, 0.9784], ["O", "4f", 0.2814, 0.0065, 0.584], ["O", "4f", 0.3379, 0.0722, 0.0638], ["O", "4f", 0.3912, 0.1399, 0.7987]], "relaxed_in": "r²SCAN+rVV10", "starting_structure": "a calculated one from the Alexandria database"}}, "ground_state": {"method": "r²SCAN+rVV10", "program": "dft", "energy_above_hull_meV_per_atom": 106, "magnetic_order": "antiferromagnetic", "kind_of_order_is_decided_in_this_method": false}, "notes_on_the_results": {"notes": ["The edges of the layer's gap belong to opposite spins.", "Where the edges lie is less sure than the gap, since other valleys may come close.", "In HSE06, by the DFT code, at the same positions and without spin–orbit coupling, the layer's gap is 2.51 eV. That is from a start with the d or f orbitals filled another way. From the usual start a spin turned over, and the run ended within 1 meV per atom of it, with no atom moved. The crystal's gap in HSE06 is 1.72 eV.", "The remaining notes are on the crystal's structure and ground state.", "The magnetic order is undecided, since the lowest states are too close to rank with confidence.", "The ground state's Fermi level lies about 0.3 eV above a gap of about 0.4 eV, with 4 electrons between them for every 84 atoms, and less than 0.1 eV below a gap of about 0.8 eV, with 4 holes between them for every 84 atoms."]}, "run_times": {"this_property": ["r²SCAN+rVV10 single point, 8 runs (spin-polarised): from 56 s (42 atoms, 18 k-points, cell with vacuum) to 13 min (84 atoms, 220 k-points) on 16 vCPUs (AMD EPYC), summing to 60 min.", "r²SCAN+rVV10 single point (84 atoms, 220 k-points, spin-polarised): 14 min on 32 vCPUs (AMD EPYC).", "r²SCAN+rVV10 relaxation in a fixed cell, 3 runs (42 atoms, 55 k-points, spin-polarised, cell with vacuum, 9 steps): 3.2 to 3.6 min each on 16 vCPUs (AMD EPYC), summing to 10 min.", "r²SCAN+rVV10 single point with band energies, 3 runs (42 atoms, 18 k-points, spin-polarised, cell with vacuum): from 92 s (bands at 39 k-points) to 2.5 min (bands at 46 k-points) on 16 vCPUs (AMD EPYC), summing to 6.2 min.", "HSE06 single point with band energies, 3 runs (4 k-points, spin-polarised): from 52 s (84 atoms, bands at 1 k-point) to 95 s (42 atoms, bands at 3 k-points, cell with vacuum) on 32 vCPUs (AMD EPYC), summing to 3.9 min.", "PBEsol+U single point, 2 runs (42 atoms, 4 k-points, spin-polarised, cell with vacuum): 37 to 50 s each on 4 vCPUs (AMD EPYC).", "PBEsol+U search for the lowest filling of the orbitals (42 atoms, 4 k-points, spin-polarised, cell with vacuum, light settings): 3.5 min on 16 vCPUs (AMD EPYC).", "Together these used 31 vCPU-hours."]}}